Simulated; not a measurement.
{"formula": "CaLaIn4", "space_group": "F-43m", "property": "plasma frequency and Fermi velocity", "method": {"name": "r²SCAN", "program": "The DFT code and BoltzTraP2 26.3.1", "known_error": "In our tests on 28 metals, its plasma frequencies missed the measured ones by 13% in the median and were mostly too high, most of all in the magnets Fe and FeSn, at 1.7 and 2.6 times the measured."}, "notes": ["BoltzTraP2 interpolated the bands from 120 irreducible k-points. The sums over the Fermi surface are at 300 K, without spin–orbit coupling. The plasma frequency is Drude's, unscreened. All electrons are taken to have one mean free path λ, which isn't calculated. Correlations that make electrons heavier are left out."], "values": {"plasma_frequency_eV": 3.88, "rms_fermi_velocity_1e5_m_per_s": 4.63, "resistivity_times_mean_free_path_1e-16_ohm_m2": 18.9}, "structure": {"cell": {"a": 8.663}, "sites": [["Ca", "4a", 0, 0, 0], ["La", "4c", 0.25, 0.25, 0.25], ["In", "16e", 0.625, 0.625, 0.625]], "relaxed_in": "r²SCAN", "starting_structure": "a calculated one from the Alexandria database"}, "ground_state": {"method": "r²SCAN", "program": "dft", "energy_above_hull_meV_per_atom": 105, "magnetic_order": "none"}, "notes_on_the_results": {"notes": ["On their own k-mesh, these sums have 0.73 states per eV and atom at the Fermi level."]}, "run_times": {"this_property": ["r²SCAN single point with band energies, 3 runs (6 atoms, 7×7×7 k-mesh): from 11 s (bands at 22 k-points) to 25 s (bands at 120 k-points) on 4 vCPUs (Intel Xeon), summing to 53 s.", "r²SCAN single point with band energies, 2 runs (6 atoms, 7×7×7 k-mesh, bands at 320 k-points): 16 to 17 s each on 16 vCPUs (Intel Xeon).", "BoltzTraP2, band interpolation and Boltzmann transport, 3 runs (6 atoms, 4 bands): from 7 s (120 irreducible k-points) to 8 s (56 irreducible k-points) on 4 vCPUs (AMD EPYC), summing to 23 s.", "Together these used 14 vCPU-minutes."]}}